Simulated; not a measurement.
{"formula": "CsLiMgS2", "space_group": "I-4m2", "property": "effective masses", "method": {"name": "r²SCAN+rVV10 without spin–orbit coupling or phonons, as the bare bands' conductivity masses, averaged over each edge's carriers at 300 K", "program": "The DFT code and BoltzTraP2 26.3.1", "known_error": "In our tests against HSE06 with spin–orbit coupling, r²SCAN's mean masses were 8% off for the electrons of 12 semiconductors and 13% off for the holes of nine, which were mostly too light."}, "notes": ["A carrier's mass is the harmonic mean over directions.", "The distance to the next band is the least at one k-point, among the states within 0.1 eV of the edge.", "Coordinates of k are in the reciprocal axes of the conventional cell.", "The remaining notes are on the crystal's structure and ground state.", "The gap in r²SCAN+rVV10 is typically 20 to 30% too narrow, by our tests."], "values": {"electron_mass_mₑ": 0.47, "electron_masses_by_direction_mₑ": {"in the ab plane": 0.5, "along c": 0.4}, "electron_density_of_states_mass_mₑ": 0.46, "effective_density_of_conduction_states_at_300_K_per_cm3": 7.9e+18, "conduction_bottom_at": "zone-boundary point k = (0, 0, 1)", "distance_to_the_next_conduction_band_eV": 0.65, "hole_mass_mₑ": 2.1, "hole_masses_by_direction_mₑ": {"in the ab plane": 2.3, "along c": 1.8}, "hole_density_of_states_mass_mₑ": 4.9, "effective_density_of_valence_states_at_300_K_per_cm3": 2.7e+20, "valence_top_at": "near k = (0.2, 0.2, 0)", "distance_to_the_next_valence_band_eV": 0.0}, "structure": {"cell": {"a": 4.17, "c": 14.006}, "sites": [["Cs", "2a", 0, 0, 0], ["Li", "2c", 0, 0.5, 0.25], ["Mg", "2d", 0, 0.5, 0.75], ["S", "4e", 0, 0, 0.3425]], "relaxed_in": "r²SCAN+rVV10", "starting_structure": "a calculated one, made by putting other elements into a structure from the Materials Project or the Crystallography Open Database and relaxing it with the learned potential PET-OMat"}, "ground_state": {"method": "r²SCAN+rVV10", "program": "dft", "energy_above_hull_meV_per_atom": 0, "magnetic_order": "none"}, "run_times": {"this_property": ["r²SCAN+rVV10 single point with band energies, 5 runs (5 atoms, 72 k-points): from 4 s (bands at 1 k-point) to 25 s (bands at 246 k-points) on 4 vCPUs (Intel Xeon), summing to 69 s.", "r²SCAN+rVV10 single point with band energies, 2 runs (5 atoms, 72 k-points, bands at 320 k-points): 8 s each on 16 vCPUs (Intel Xeon).", "BoltzTraP2, band interpolation and Boltzmann transport (5 atoms, 4 bands, 543 irreducible k-points): 18 s on 4 vCPUs (Intel Xeon).", "Together these used 10 vCPU-minutes."]}}